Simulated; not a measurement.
{"formula": "Zr6CoGe2", "space_group": "P-62m", "property": "magnetic moments under pressure", "method": {"name": "r²SCAN, from cells of slightly less and more volume with the shape and atoms relaxed, at 0 K", "program": "dft", "known_error": "In our tests of r²SCAN on three strongly magnetic metals, the net moment's fall with pressure was within 12% of the measured one in two of them, but three times too small in YFe₂, and in 29 crystals whose d ln m/d ln V was 1 or more, another meta-GGA found no magnetic order in half, and typically differed by a factor of two in the rest."}, "notes": ["The remaining notes are on the crystal's structure and ground state.", "r²SCAN puts the magnetic metals Cr, Fe and Co too low in energy beside many of their compounds, so one that has been made can seem unstable, most of all where that element is among its competing phases."], "caution": "The crystal's structure or ground state is in some doubt; see the notes after the results.", "values": {"log_moment_slope_with_log_volume": 12.5, "hydrostatic_bulk_modulus_GPa": 122}, "structure": {"cell": {"a": 7.562, "c": 3.558}, "sites": [["Zr", "3f", 0.4113, 0, 0], ["Zr", "3g", 0.753, 0, 0.5], ["Co", "1a", 0, 0, 0], ["Ge", "2d", "1/3", "2/3", 0.5]], "relaxed_in": "r²SCAN", "starting_structure": "a calculated one from the Alexandria database"}, "ground_state": {"method": "r²SCAN", "program": "dft", "energy_above_hull_meV_per_atom": 47, "magnetic_order": "ferromagnetic"}, "notes_on_the_results": {"notes": ["With 2% less and more volume (steps of 0.02 in ln V), and the shape and atoms relaxed, in the same magnetic order, the pressure changes by +2.53 and −2.34 GPa, which is a bulk modulus of 122 GPa. Each 1% of volume changes a by 0.27% and c by 0.45%.", "The integral of the spin density's size, which is 0.11 μB per atom, changes by −28.96% when squeezed and by +21.20% when stretched, so d ln m/d ln V is 12.54. The net moment changes by −0.261 and +0.172 μB per formula unit.", "The remaining notes are on the crystal's structure and ground state.", "DFT often gives a metal weak moments that the real one lacks, so this one's may not be real."]}, "run_times": {"this_property": ["r²SCAN relaxation in a fixed cell, 7 runs (9 atoms, 686 k-points, spin-polarised): from 27 s (1 step) to 59 s (4 steps) on 16 vCPUs (AMD EPYC), summing to 4.2 min."]}}